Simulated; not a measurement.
{"formula": "Ca2InTaO6", "space_group": "P2_1/c", "property": "electric field gradients and quadrupole couplings", "method": {"name": "r²SCAN", "program": "dft", "known_error": "In our tests on 74 crystals, 83 quadrupole couplings of various elements lay typically 10% from the measured ones, and within 25% four times in five, though small ones can be far off."}, "notes": ["The gradients are for atoms at rest. Vzz is the tensor's principal value of largest size. A coupling is the size of eQVzz/h, for the isotope's tabulated quadrupole moment Q (Stone, IAEA, INDC(NDS)-0833, 2021). A site's number counts its element's sites in the structure's order.", "Spin–orbit coupling is left out, which can move the gradients at and beside In and Ta. In our tests it moved some heavy elements' by next to nothing, and Bi's in Bi₂Se₃ by over half.", "The remaining notes are on the crystal's structure and ground state.", "In a wide-gap oxide of Ti, V, Nb, Ta, Mo or W, the gap in r²SCAN is typically 0 to 15% below the measured edge of absorption, by our tests."], "caution": "Some of these results are doubtful; see the notes after them.", "values": {"sites": {"Ca": {"Vzz_1e21_V_per_m2": -2.51, "asymmetry": 0.38, "isotope": "43Ca", "quadrupole_coupling_size_MHz": 2.48, "highest_NQR_line_MHz": 0.523}, "In": {"Vzz_1e21_V_per_m2": -2.04, "asymmetry": 0.97, "Vzz_axis": "at 45° to its shortest bond (to O)", "isotope": "115In", "quadrupole_coupling_size_MHz": 38.0, "highest_NQR_line_MHz": 5.83}, "Ta": {"Vzz_1e21_V_per_m2": 4.35, "asymmetry": 0.94, "isotope": "181Ta", "quadrupole_coupling_size_MHz": 333, "highest_NQR_line_MHz": 64.7}, "O1": {"Vzz_1e21_V_per_m2": 3.51, "asymmetry": 0.52, "isotope": "17O", "quadrupole_coupling_size_MHz": 2.17, "highest_NQR_line_MHz": 0.622}, "O2": {"Vzz_1e21_V_per_m2": 3.59, "asymmetry": 0.47, "isotope": "17O", "quadrupole_coupling_size_MHz": 2.22, "highest_NQR_line_MHz": 0.642}, "O3": {"Vzz_1e21_V_per_m2": 3.88, "asymmetry": 0.1, "isotope": "17O", "quadrupole_coupling_size_MHz": 2.4, "highest_NQR_line_MHz": 0.718}}}, "structure": {"cell": {"a": 5.514, "b": 5.718, "c": 9.634, "beta": 124.73}, "sites": [["Ca", "4e", 0.2329, 0.0544, 0.7472], ["In", "2a", 0, 0, 0], ["Ta", "2d", 0.5, 0, 0.5], ["O", "4e", 0.157, 0.1898, 0.4488], ["O", "4e", 0.2549, 0.7126, 0.4404], ["O", "4e", 0.3667, 0.0405, 0.2611]], "relaxed_in": "r²SCAN", "starting_structure": "a calculated one from the Materials Project"}, "ground_state": {"method": "r²SCAN", "program": "dft", "energy_above_hull_meV_per_atom": 0, "magnetic_order": "none"}, "notes_on_the_results": {"notes": ["By Löwdin's projections, In's p orbital along the axis of Vzz holds 0.43 electrons, and the two across it 0.41 each on average. These counts move charge from anions to cations, so they compare only between sites with like neighbours, and to about 0.03 electron. In our tests an imbalance of under 0.2 electron followed the gradient poorly.", "Where the asymmetry is near 1, Vzz's sign and axis say little."]}, "run_times": {"this_property": ["r²SCAN single point with electric field gradients (20 atoms, 150 k-points): 8 s on 16 vCPUs (AMD EPYC).", "r²SCAN single point (20 atoms, 150 k-points): 13 s on 16 vCPUs (AMD EPYC).", "Together these used 5.6 vCPU-minutes."]}}